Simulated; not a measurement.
{"formula": "CrSbSe2", "space_group": "R-3m", "property": "altermagnetism and spin splitting", "method": {"name": "r²SCAN", "program": "dft", "known_error": "Its classing of a given order agreed with a second analysis for all 137 antiferromagnets in our tests, so it is as sure as the calculated order and structure."}, "notes": ["These values belong to the calculated collinear order, which may well not be the real one, and another order would have others.", "The values leave out spin–orbit coupling.", "The remaining notes are on the crystal's structure and ground state.", "Without a U, r²SCAN can turn an insulating sulfide or selenide with moments into a metal, as r²SCAN did GaV₄S₈ in our tests, though most such metals had no gap in HSE06 either.", "r²SCAN can give a metal moments that are too large, or that the real one lacks, and can choose the wrong order."], "caution": "The crystal's structure or ground state is in some doubt; see the notes after the results.", "structure": {"cell": {"a": 3.62, "c": 25.3}, "sites": [["Cr", "3a", 0, 0, 0], ["Sb", "3b", 0, 0, 0.5], ["Se", "6c", 0, 0, 0.388]], "relaxed_in": "r²SCAN", "starting_structure": "a calculated one from the Alexandria database"}, "values": {"is_altermagnet": false, "largest_spin_moment_within_a_sphere_μB": 2.85}, "ground_state": {"method": "r²SCAN", "program": "dft", "energy_above_hull_meV_per_atom": 91, "magnetic_order": "antiferromagnetic", "kind_of_order_is_decided_in_this_method": false}, "notes_on_the_results": {"notes": ["In the calculated order, spins are parallel out to 7.24 Å, and opposed in all of the Cr–Cr pairs at 8.69 Å and in all at 9.41 Å. The real crystal's pattern can be another.", "It isn't an altermagnet, since a translation takes one spin's atoms to the other's, which makes the two spins' bands the same at every k-point. None of the orders that were searched is one.", "The remaining notes are on the crystal's structure and ground state.", "The magnetic order is undecided, since the lowest states are too close to rank with confidence."]}}